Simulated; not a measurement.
{"material": "amorphous Si₅₉H₃₄C₇ at 2.000 g/cm³", "nominal_atomic_percent": {"C": 7.0, "H": 34.0, "Si": 59.0}, "how_its_cells_were_made": "Learned potentials (NEPs) cooled 6 melts of about 129 atoms (starting temperature 2200 to 2400 K) at 5.1 to 21 K/ps, at the stated density. Of several coolings of each, the amorphous one of lowest energy was annealed by the learned potential PET-MAD. The amorphous ones were 6 from NEP89. VASP, in r²SCAN+rVV10 without spin, then relaxed each glass's atoms at 0 K. Springs hindered gas molecules from forming while it was hot. The density is an input. So fast a quench leaves far more dangling bonds than a real film has, and the composition may really crystallise or unmix.", "caution": "Some of these results are doubtful; see the notes after them.", "remarks": ["Some of these results are doubtful; see the notes after them."], "cell": "Number 5 of 6. One cell's values scatter about the glass's.", "atoms_in_the_cell": {"C": 9, "H": 44, "Si": 77}, "structure": {"method": "A learned potential's quench, last relaxed in r²SCAN+rVV10 by our DFT code.", "cubic_cell_side_angstrom": 12.433, "positions_angstrom": {"C": [[2.15, 4.35, 3.44], [10.0, 5.38, 4.61], [0.29, 3.72, 6.74], [4.41, 1.57, 6.37], [5.15, 2.77, 3.7], [3.85, 2.98, 6.4], [0.05, 8.6, 7.91], [11.38, 5.99, 4.54], [6.23, 4.26, 8.29]], "H": [[1.75, 5.78, 8.28], [5.71, 2.07, 3.1], [0.35, 8.48, 8.95], [2.75, 2.96, 6.45], [1.16, 3.97, 3.71], [4.44, 5.92, 5.85], [4.35, 1.1, 5.39], [9.97, 8.32, 4.89], [0.39, 2.78, 6.2], [5.69, 2.93, 4.63], [4.17, 2.34, 3.89], [5.54, 0.19, 3.12], [1.3, 7.3, 5.67], [11.41, 6.84, 3.84], [7.9, 7.47, 4.72], [10.85, 3.0, 4.31], [2.37, 1.98, 4.73], [4.11, 3.57, 5.53], [6.67, 0.83, 5.11], [9.25, 6.11, 4.92], [7.54, 3.86, 3.61], [11.94, 0.41, 6.07], [4.35, 9.93, 6.73], [10.46, 5.83, 7.0], [2.15, 1.36, 8.17], [2.77, 4.32, 4.33], [0.03, 7.61, 7.45], [0.86, 4.5, 6.24], [0.66, 3.6, 7.75], [11.67, 3.99, 6.78], [11.7, 6.37, 5.51], [3.12, 11.16, 5.97], [9.69, 4.99, 3.64], [7.13, 4.73, 5.68], [0.02, 0.37, 8.05], [9.97, 4.54, 5.3], [12.11, 5.26, 4.21], [5.47, 1.55, 6.65], [5.03, 3.72, 3.19], [5.91, 5.48, 3.23], [2.87, 10.25, 8.16], [0.82, 9.18, 7.4], [3.89, 0.92, 7.07], [2.58, 3.68, 2.69]], "Si": [[2.23, 7.61, 4.55], [5.95, 3.2, 0.74], [11.64, 8.39, 11.34], [11.91, 10.55, 3.88], [4.37, 8.83, 10.66], [4.92, 5.22, 12.42], [11.31, 1.48, 12.11], [8.53, 4.6, 11.52], [8.37, 10.83, 5.56], [6.39, 2.74, 9.45], [6.78, 11.52, 8.86], [9.52, 7.82, 10.54], [2.82, 8.07, 12.27], [0.43, 2.49, 10.64], [7.83, 7.9, 12.18], [7.29, 11.41, 12.39], [11.63, 11.7, 0.23], [3.15, 5.64, 8.79], [4.56, 10.47, 1.19], [1.0, 0.93, 9.01], [10.38, 9.66, 5.38], [8.48, 11.42, 2.0], [8.89, 2.28, 6.71], [4.36, 3.82, 7.96], [4.46, 7.27, 5.18], [3.11, 11.26, 4.49], [10.34, 11.29, 9.01], [3.98, 1.83, 0.6], [10.65, 10.47, 1.91], [1.04, 6.66, 11.58], [9.99, 5.51, 10.02], [1.96, 1.3, 1.73], [4.77, 12.26, 9.83], [11.6, 4.62, 0.83], [8.15, 0.72, 5.13], [10.99, 1.85, 3.38], [7.58, 7.95, 3.34], [12.2, 0.29, 4.6], [6.3, 5.94, 9.13], [6.79, 6.05, 11.36], [5.53, 6.93, 3.14], [8.88, 8.2, 8.31], [9.29, 1.37, 10.88], [9.22, 5.88, 7.83], [5.16, 11.2, 3.32], [11.04, 8.24, 1.2], [7.45, 2.62, 11.44], [2.09, 6.1, 2.79], [7.28, 9.71, 7.39], [2.98, 5.09, 11.08], [12.27, 2.5, 1.54], [4.16, 2.1, 9.56], [4.62, 7.47, 8.75], [5.21, 8.72, 6.85], [2.74, 2.78, 11.26], [1.48, 11.84, 0.44], [1.68, 9.66, 3.55], [8.99, 7.17, 1.64], [12.05, 4.74, 10.89], [9.87, 1.24, 8.62], [8.8, 1.18, 2.89], [8.5, 11.61, 10.44], [10.8, 9.4, 7.64], [7.26, 10.24, 3.62], [1.5, 11.63, 10.52], [7.65, 4.32, 7.03], [11.85, 10.62, 10.66], [2.32, 9.85, 1.28], [9.29, 4.84, 1.24], [3.94, 6.73, 1.46], [7.51, 1.14, 8.2], [1.95, 0.77, 3.99], [7.81, 3.29, 2.26], [3.26, 10.56, 9.56], [6.1, 9.43, 12.19], [5.06, 12.3, 12.21], [0.3, 6.58, 1.39]]}}, "density": {"method": "It's an input.", "g_per_cm3": 2.0}, "pressure": {"method": "The static pressure at that density, in r²SCAN+rVV10 by our DFT code.", "known_error": "It was within 1.5 GPa of VASP's in 19 films. It depends on the quench, and isn't a prediction of a deposited film's stress.", "gpa": 2.1}, "thermal_conductivity": {"method": "Calculated by the harmonic theory of Allen and Feldman, in r²SCAN+rVV10 without spin, by our plane-wave PAW DFT code. That relaxed the cell's atoms again at its volume, to 0.003 eV/Å, and found its force constants by perturbation theory, at 500 eV and the k-point (¼, ¼, ¼). They were interpolated to 4×4×4 wavevectors. The long-ranged forces of the Born charges are left out in this cell, where the filled and empty levels at that k-point, which may be a defect's, lie within 0.5 eV, and the levels there are smeared by 0.05 eV. A mode's diffusivity sums its couplings to the others by the heat flux, and we gave that sum's delta function a Gaussian's standard deviation of 1.1 meV, which is four spacings of the lower half of the modes. The modes have Bose–Einstein statistics, and the structure is frozen at every temperature. Anharmonicity, the long free paths of sound waves, any electrons' heat and a film's interfaces are left out.", "known_error": "It failed its check, and can read far too low. For 17 films of silicon nitride, silicon and carbon at room temperature, it gave a median 0.7 of the measured value, and 0.4 to 1.0 for eight in ten. It told them apart no better than one constant does. Hydrogenated silicon came out at a third of the measured value, and a bulk diamond-like carbon at under a tenth. Three carbon films read 0.8 to 1.5 at room temperature, and 0.4 to 0.9 at 100 K.", "at_300_k_w_per_m_k": 0.547, "along_x_y_and_z_at_300_k_w_per_m_k": [0.634, 0.56, 0.447], "by_temperature_w_per_m_k": {"100 K": 0.343, "150 K": 0.438, "200 K": 0.493, "250 K": 0.526, "300 K": 0.547, "400 K": 0.571, "500 K": 0.583, "600 K": 0.59}}, "notes_on_the_results": {"caution": ["Some or all of this glass's cells have partly unmixed, into domains about as wide as a cell. So the values can depend on the cell's size, and needn't be a uniform glass's."], "remarks": ["The cells together hold free molecules, which a real film might lose: 2 C2H6, 16 CH4."]}, "run_times": ["r²SCAN+rVV10 relaxation, perturbation theory and Allen–Feldman sums in our DFT code (130 atoms): 2,614 s on 16 vCPUs (AMD EPYC)."]}